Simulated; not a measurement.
{"formula": "V2WRh9", "space_group": "R-3m", "property": "orbital make-up of the electronic states", "method": {"name": "r²SCAN, with Löwdin's projections of the states", "program": "our DFT code", "known_error": "In our tests on 61 crystals, our DFT code and VASP agreed within 0.05 eV on a centre and 1 point on a share nine times in ten, but another choice of orbitals often changes a share by 10 to 60% of itself, and typically moves a centre by 0.1 eV, or by 0.3 for an early metal's d and 0.7 for a metal's p."}, "notes": ["Our DFT code projects the states on free atoms' orbitals, made orthogonal by Löwdin's method, and our own script averages over energy, so counts and shares are approximate.", "A shell's centre is the mean energy of the middle 80% of its filled states, over all its element's atoms, and its marks are the means around their 10% and 90% points. Its count includes its share of the bonds, so a formally empty shell has one too.", "Energies are from the Fermi level, and states are counted down to −12 eV, or −17 for V 3d and W 5d. A shell may have gaps between its marks, so its centre is a mean and needn't be a level. Weight in a distant band can pull a mark far out, and the centre too.", "Densities of states are of both spins, and are converged to about 5%, except beside narrow peaks and in dips. Those at the Fermi level are averaged over about 0.1 eV, so beside a steep edge they take in its tail.", "The rest of the states lies in shells that aren't named, such as most elements' outer s, or in no orbital, as between the atoms. Most metals' empty p shells aren't projected on, so their neighbours' counts and shares take in part of that weight.", "These states are calculated without spin–orbit coupling, which would split W 5d."], "structure": {"cell": {"a": 5.397, "c": 19.492}, "sites": [["V", "6c", 0, 0, 0.2181], ["W", "3a", 0, 0, 0], ["Rh", "9e", 0.5, 0, 0], ["Rh", "18h", 0.1665, 0.8335, 0.5552]], "relaxed_in": "r²SCAN", "starting_structure": "a calculated one, made by putting other elements into a structure from the Materials Project or the Crystallography Open Database and relaxing it with the learned potential PET-OMat"}, "values": {"filled_shells": {"V 3d": {"electrons_per_atom": 3.8, "centre_eV": -2.39, "lower_mark_eV": -5.2, "upper_mark_eV": -0.6}, "W 5d": {"electrons_per_atom": 4.7, "centre_eV": -3.61, "lower_mark_eV": -5.9, "upper_mark_eV": -1.0}, "Rh 4d": {"electrons_per_atom": 8.2, "centre_eV": -3.33, "lower_mark_eV": -5.6, "upper_mark_eV": -1.1}}, "states_at_the_fermi_level_per_eV_per_atom": 0.57, "mean_states_per_eV_per_atom_in_ranges_from_the_fermi_level": {"−1.5 to 0 eV": 0.95, "−0.3 to 0 eV": 0.52, "0 to 0.3 eV": 0.73, "0 to 1.5 eV": 1.2}, "shares_at_the_fermi_level_percent": {"Rh 4d": 75, "V 3d": 14, "W 5d": 4, "the rest": 8}, "states_at_the_fermi_level_per_eV_per_atom_of_its_element": {"V 3d": 0.47, "W 5d": 0.25, "Rh 4d": 0.57}}, "ground_state": {"method": "r²SCAN", "program": "our DFT code", "energy_above_hull_meV_per_atom": 2, "magnetic_order": "none"}, "notes_on_the_results": {"notes": ["Within 1.5 eV of the Fermi level the density of states, per eV and atom and averaged over about 0.1 eV, is highest (1.72) at +0.80 eV. Within 1.5 eV of the Fermi level it is lowest (0.49) at −0.15 eV."]}, "run_times": {"this_property": ["Our DFT code, r²SCAN single point with density of states (12 atoms, 8×8×8 k-mesh, 15×15×15 k-mesh for the density of states): 40 s on 16 vCPUs (AMD EPYC)."]}}